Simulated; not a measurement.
{"formula": "BaMgAg", "space_group": "P-62m", "property": "optical response and colour of a metal", "method": {"name": "r²SCAN", "program": "dft", "known_error": "In our tests on 21 metals, its reflectance near 633 nm missed the measured one by 4 percentage points in the median, but by 19 to 28 in copper, TiN and AuAl₂, and in an earlier test by 38 in VN."}, "notes": ["The spectrum is that of independent particles, without local fields or spin–orbit coupling. The free electrons' damping isn't calculated, but taken as 0.1 eV. The transitions between bands are smeared by 0.1 eV, and their lifetimes, which would smooth peaks and dips, are left out.", "A reflectance is a flat surface's at normal incidence, and the colour is that of its mirror reflection in daylight. They and ε are means over polarisations. The film is free-standing and has that mean ε, and the sunlight is AM1.5G. The sphere is far smaller than the wavelength, and a value for a range is a mean over photon energy.", "r²SCAN puts the filled d bands of Ag too high, so any transitions from them begin too low, in a true metal by some tenths of an eV.", "The lowest plasmon is taken as the first energy at which ε₁ rises through zero with an ε₂ under 2, or under 5 if that zero is sharp. The strongest peak of energy loss can lie far higher. Over 8 eV ε₁ often grazes zero, so the plasmon can be many eV wide, and another zero could have counted. Its energy hasn't been tested against measurement."], "structure": {"cell": {"a": 8.41, "c": 4.584}, "sites": [["Ba", "3f", 0.4184, 0, 0], ["Mg", "3g", 0.7792, 0, 0.5], ["Ag", "1a", 0, 0, 0], ["Ag", "2d", "1/3", "2/3", 0.5]], "relaxed_in": "r²SCAN", "starting_structure": "a calculated one from the Alexandria database"}, "values": {"unscreened_plasma_energy_of_free_electrons_eV": 3.0, "least_unscreened_plasma_energy_over_polarisations_eV": 2.63, "polarisation_of_plasmon_and_onset": "along c", "lowest_plasmon_eV": 8.62, "interband_onset_eV": null, "reflectance_percent": {"450 nm": 50, "550 nm": 63, "633 nm": 67, "650 nm": 67}, "permittivity_at_633_nm": {"ε1": -10, "ε2": 13}, "interband_ε2": {"0.5 eV": 88, "0.75 eV": 48, "1 eV": 28, "1.25 eV": 14, "1.5 eV": 17, "2 eV": 11, "3 eV": 6.1, "5 eV": 2.8}, "plasmonic_quality_−ε1/ε2_at_633_nm": 0.81, "colour_CIELAB": {"L*": 84, "a*": 0, "b*": 11, "C*": 11}, "sunlight_absorbed_by_an_opaque_piece_percent": 35, "daylight_through_a_10_nm_film_percent": 42, "width_of_hyperbolic_range_eV": 0.0, "absorption_of_a_small_sphere_in_water_um2_per_um3": {"400 to 700 nm": 35, "700 to 1350 nm": 6.5}, "mean_interband_ε2_from_800_to_2500_nm": 34}, "ground_state": {"method": "r²SCAN", "program": "dft", "energy_above_hull_meV_per_atom": 23, "magnetic_order": "none"}, "notes_on_the_results": {"notes": ["The free electrons' plasma energy is 3.00 eV (2.6 across c and 3.6 along c). The plasmon is given for light polarised along c, where the crystal conducts best. That polarisation's ε₁ first rises through zero at 2.81 eV, but with an ε₂ of 5.0 that is too damped to count as a plasmon. The lowest zero that is sharp, or has little loss, is the plasmon at 8.62 eV. By axis, the lowest plasmons are: 7.91 eV across c and none under 8 eV (a zero at 2.81 eV is too damped) along c.", "Up to 8 eV, the mean ε₂ of the transitions between bands has local peaks of 19 at 1.6 eV and 3.0 at 5.4 eV. For light polarised along c, the ε₂ of the transitions between bands is already over 1 at 0.3 eV, the lowest energy that is looked at, so no onset is given. A clear window, in which it stays under 1 just above the plasmon, is looked for only where the plasmon lies under 5 eV.", "At 633 nm, depending on the polarisation, it reflects 66% across c and 70% along c, a contrast of 4 points.", "Between 0.5 and 5 eV, a small sphere of it in water absorbs with its most prominent peak at 3.92 eV, where its cross-section for each volume is 132 μm² per μm³ and ε is −2.5 + 2.4i for the polarisation that absorbs most. The sphere's plasmon needs ε₁ near −3.5 and a small ε₂.", "From 2.82 eV to 2.94 eV, ε₁ is negative for one polarisation and positive for another, and that is the widest of several such stretches. But to count as hyperbolic it has to be larger in size than ε₂ in both, and no such range is 0.05 eV wide. Within that stretch it comes nearest at 2.88 eV, where ε is −3.9 + 5.1i across c and 0.41 + 6.0i along c.", "The remaining notes are on the crystal's structure and ground state.", "Another structure of this formula, one from OQMD in space group Pnma, lies 6 meV per atom below the crystal."]}, "run_times": {"this_property": ["r²SCAN single point with independent-particle optics (9 atoms, 250 k-points, 152 bands, k·p interpolation between the k-points): 90 s on 4 vCPUs (AMD EPYC)."]}}